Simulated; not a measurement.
{"material": "amorphous Si₆₀La₂₁Ca₁₉ oxynitride with 34% N", "family": "silicate glasses and oxynitrides", "design": {"base": "Si", "second": "Ca", "second_percent": 19, "third": "La", "third_percent": 21, "fourth": null, "fourth_percent": 0, "nitrogen": 34}, "nominal_atomic_percent": {"Ca": 7.73, "La": 8.55, "N": 20.16, "O": 39.14, "Si": 24.42}, "method": "One cell of this glass, which learned potentials quenched from the melt and DFT then relaxed. One cell's values scatter about the glass's. Springs kept the hot anions from pairing. So fast a quench leaves more disorder than a real glass has, and the composition may really crystallise or unmix. VASP then calculated the cells in r²SCAN+rVV10 at one k-point, without spin. A cell counts as relaxed if no force is over 0.15 eV/Å. A learned potential proposes how the ions follow a strain or a field, and directions in which it slides are pinned. That can leave one cell's modulus a fifth too high. The moduli are Voigt's averages, an upper bound. Neighbours are counted within 1.32 times the cation's usual distance to its three nearest anions, and their means are over the cations. The mean bond length averages each kind of bond's median. The formation energy is from the elements' crystals and molecules, whose runs had their own cutoff and k-meshes, with no correction. The electrons' responses are plain r²SCAN's. The spectrum is of independent electrons on a finer mesh, with the empty bands raised by HSE06's shift. Tauc's line is fitted where α is 30,000 to 200,000 per cm, and no gap is given where it ends well below the cells' lowest transitions. The index is at 633 nm, from ε∞ in a finite field, with that spectrum's dispersion.", "check_against_measurements": {"summary": "Against measurements on dense films and bulk glasses of oxides and oxynitrides, this method's mean error, and its root-mean-square error in a change, were: density 1% low and 5% (45 cases); Young's modulus 18% low and 21% (29 cases); index 1% high and 3% (34 cases); dielectric constant κ 3% low and 37% (76 cases); Tauc gap 13% low and 23% (31 cases, and 1 with no value). Over amorphous materials of all sorts, they were 1% high and 2% for 50 bond lengths, and 1% high and 13% for 53 coordination numbers. No formation energy or thermal conductivity was compared.", "properties": {"density": {"bar": "met", "least_change_taken_as_resolved": "12%"}, "Young's modulus": {"bar": "missed, with an error in a change of 21% (23% among films), against a bar of 11% and 64% for predicting no change", "least_change_taken_as_resolved": "26%"}, "refractive index": {"bar": "missed, with an error in a change of 4.1% among films, against a bar of 3.5% and 19% for predicting no change", "least_change_taken_as_resolved": "7%"}, "dielectric constant κ": {"bar": "missed, with an error in a change of 37% (45% among films), against a bar of 15% and 90% for predicting no change", "least_change_taken_as_resolved": "57%"}, "Tauc gap": {"bar": "missed, with an error in a change of 23%, against a bar of 9% and 39% for predicting no change", "least_change_taken_as_resolved": "26%"}, "mean bond length": {"bar": "missed, with an error in a change of 2.7% among films, against a bar of 2% and 22% for predicting no change", "least_change_taken_as_resolved": "4%"}, "mean coordination number": {"bar": "missed, with an error in a change of 13% (15% among films), against a bar of 10% and 69% for predicting no change", "least_change_taken_as_resolved": "17%"}}}, "atoms_in_the_cell": {"Ca": 8, "La": 8, "N": 20, "O": 40, "Si": 25}, "density_g_per_cm3": 3.619, "youngs_modulus_gpa": 91.007, "mean_coordination": 4.878, "mean_bond_length_angstrom": 2.081, "formation_energy_ev_per_atom": -2.554, "bulk_modulus_gpa": 82.231, "shear_modulus_gpa": 34.589, "failures": [], "structure_from_the_learned_potential": {"cubic_cell_side_angstrom": 11.206, "positions_angstrom": {"Ca": [[4.267, 3.727, 0.468], [9.369, 8.298, 10.48], [2.218, 9.143, 3.653], [2.13, 6.418, 0.048], [3.708, 5.358, 7.88], [10.25, 1.005, 0.538], [0.591, 6.229, 5.228], [2.509, 5.081, 3.175]], "La": [[7.838, 5.822, 2.012], [4.592, 1.899, 8.553], [7.28, 10.612, 6.528], [5.615, 6.304, 5.392], [9.649, 9.651, 3.519], [11.157, 2.105, 4.955], [0.838, 3.136, 9.295], [5.099, 2.351, 3.994]], "N": [[9.497, 3.977, 5.132], [9.646, 9.256, 6.104], [2.751, 3.381, 7.585], [2.887, 8.687, 8.186], [9.257, 7.705, 2.295], [1.225, 8.595, 5.754], [7.54, 9.207, 9.213], [4.001, 0.141, 0.502], [3.568, 6.975, 5.863], [4.792, 9.278, 10.184], [10.161, 5.309, 1.679], [1.65, 4.23, 0.924], [10.954, 9.976, 10.738], [10.289, 1.015, 9.348], [10.13, 7.435, 8.367], [1.44, 1.242, 0.916], [6.183, 1.154, 2.2], [4.217, 6.561, 9.896], [0.56, 10.269, 7.813], [1.947, 0.013, 9.635]], "O": [[4.1, 4.185, 5.218], [6.98, 4.481, 3.897], [1.5, 6.534, 7.435], [5.888, 7.153, 3.275], [7.686, 7.693, 7.011], [0.322, 2.96, 2.576], [0.804, 6.804, 3.085], [6.093, 7.335, 0.707], [5.421, 7.886, 7.918], [10.701, 4.971, 7.435], [7.973, 5.043, 7.142], [5.955, 11.192, 8.549], [9.594, 6.573, 5.796], [0.556, 9.716, 2.2], [3.022, 2.345, 10.266], [3.241, 2.875, 2.502], [7.51, 10.833, 4.175], [1.498, 4.1, 5.091], [6.093, 4.919, 0.179], [0.717, 5.575, 9.656], [4.372, 8.935, 1.821], [3.122, 0.028, 7.217], [5.794, 3.91, 8.045], [7.059, 2.953, 5.952], [8.165, 2.121, 3.728], [8.912, 0.222, 2.121], [8.33, 2.721, 8.311], [5.105, 0.98, 5.944], [3.479, 10.662, 4.506], [0.23, 7.607, 0.655], [8.945, 0.754, 6.783], [7.01, 6.584, 9.549], [3.807, 6.331, 1.815], [0.149, 10.949, 5.036], [2.756, 1.857, 5.282], [6.654, 10.912, 11.175], [5.57, 2.11, 10.86], [2.352, 9.018, 0.298], [10.879, 2.398, 7.235], [10.454, 3.188, 0.036]], "Si": [[5.647, 0.839, 0.631], [9.6, 1.658, 7.949], [2.756, 3.445, 5.932], [0.145, 10.911, 9.379], [3.577, 0.439, 5.711], [0.112, 6.253, 8.338], [4.996, 7.423, 1.953], [0.076, 9.799, 6.227], [9.432, 5.043, 6.405], [6.28, 10.174, 9.779], [3.887, 9.658, 0.403], [7.258, 3.604, 7.474], [6.976, 7.833, 8.487], [2.226, 10.297, 8.217], [9.372, 7.83, 6.909], [10.713, 6.866, 2.041], [5.774, 6.286, 10.625], [7.63, 0.724, 2.955], [2.601, 0.897, 10.98], [2.375, 7.821, 6.718], [0.717, 9.235, 0.674], [7.996, 3.437, 4.655], [4.233, 8.108, 9.086], [1.782, 2.653, 1.729], [11.127, 4.059, 1.198]]}}, "structure_relaxed_by_dft": {"cubic_cell_side_angstrom": 11.191, "positions_angstrom": {"Ca": [[4.275, 3.727, 0.444], [9.367, 8.283, 10.471], [2.249, 9.072, 3.658], [2.137, 6.412, 0.067], [3.711, 5.338, 7.856], [10.235, 1.03, 0.537], [0.577, 6.206, 5.189], [2.567, 5.083, 3.201]], "La": [[7.836, 5.771, 2.001], [4.599, 1.891, 8.529], [7.272, 10.573, 6.514], [5.59, 6.308, 5.374], [9.648, 9.63, 3.509], [11.072, 2.098, 4.953], [0.825, 3.144, 9.244], [5.087, 2.328, 3.978]], "N": [[9.438, 3.994, 5.132], [9.614, 9.267, 6.102], [2.736, 3.365, 7.57], [2.878, 8.657, 8.165], [9.26, 7.691, 2.286], [1.196, 8.602, 5.732], [7.531, 9.173, 9.185], [4.015, 0.151, 0.475], [3.514, 6.978, 5.781], [4.79, 9.253, 10.16], [10.16, 5.313, 1.654], [1.667, 4.232, 0.952], [10.933, 9.973, 10.74], [10.251, 1.006, 9.342], [10.116, 7.433, 8.357], [1.45, 1.242, 0.9], [6.194, 1.174, 2.183], [4.219, 6.535, 9.9], [0.553, 10.261, 7.803], [1.942, 0.007, 9.624]], "O": [[4.068, 4.172, 5.201], [6.913, 4.433, 3.863], [1.489, 6.523, 7.392], [5.926, 7.175, 3.279], [7.666, 7.685, 6.972], [0.294, 2.931, 2.545], [0.842, 6.79, 3.052], [6.116, 7.339, 0.696], [5.406, 7.839, 7.895], [10.691, 4.96, 7.449], [7.973, 5.071, 7.188], [5.948, 11.167, 8.526], [9.604, 6.57, 5.8], [0.572, 9.677, 2.214], [3.027, 2.351, 10.24], [3.247, 2.86, 2.504], [7.461, 10.751, 4.146], [1.468, 4.078, 5.071], [6.11, 4.917, 0.216], [0.755, 5.595, 9.646], [4.396, 8.941, 1.816], [3.119, 0.006, 7.202], [5.767, 3.948, 8.104], [6.992, 3.014, 5.997], [8.097, 2.069, 3.831], [8.936, 0.266, 2.163], [8.297, 2.73, 8.336], [5.098, 0.977, 5.942], [3.494, 10.616, 4.496], [0.236, 7.599, 0.632], [8.902, 0.783, 6.766], [7.008, 6.553, 9.527], [3.85, 6.329, 1.824], [0.123, 10.969, 5.038], [2.738, 1.833, 5.268], [6.657, 10.892, 11.151], [5.581, 2.118, 10.821], [2.361, 9.009, 0.297], [10.832, 2.409, 7.234], [10.469, 3.202, 11.188]], "Si": [[5.658, 0.848, 0.615], [9.555, 1.66, 7.955], [2.727, 3.419, 5.909], [0.139, 10.903, 9.369], [3.571, 0.421, 5.698], [0.121, 6.258, 8.329], [5.033, 7.435, 1.953], [0.059, 9.806, 6.221], [9.418, 5.041, 6.42], [6.281, 10.145, 9.755], [3.901, 9.653, 0.396], [7.232, 3.645, 7.523], [6.97, 7.796, 8.457], [2.219, 10.27, 8.211], [9.36, 7.832, 6.896], [10.719, 6.862, 2.021], [5.783, 6.272, 10.617], [7.609, 0.705, 2.972], [2.609, 0.901, 10.952], [2.348, 7.82, 6.682], [0.727, 9.228, 0.675], [7.935, 3.435, 4.688], [4.218, 8.078, 9.074], [1.784, 2.646, 1.73], [11.127, 4.06, 1.184]]}}, "run_times": ["melt and quench on the learned potential PET-MAD-S 1.6 (with VASP's single points, to correct its pressure), 6 runs (101 to 103 atoms): 6,497 to 7,190 s each on 4 vCPUs (AMD EPYC).", "r²SCAN+rVV10 relaxation in VASP, 6 runs (101 to 103 atoms): 371 to 2,497 s each on 16 vCPUs (AMD EPYC, Intel Xeon).", "r²SCAN response to a field in VASP, 4 runs (101 to 103 atoms): 2,423 to 3,950 s each on 16 vCPUs (AMD EPYC).", "r²SCAN+rVV10 force constants in VASP, 4 runs (101 to 103 atoms): 602 to 830 s each on 16 vCPUs (AMD EPYC, Intel Xeon).", "r²SCAN+rVV10 elastic constants in VASP, 6 runs (101 to 103 atoms): 918 to 1,447 s each on 16 vCPUs (AMD EPYC, Intel Xeon).", "HSE06 levels in VASP, 4 runs (101 to 103 atoms): 305 to 371 s each on 16 vCPUs (AMD EPYC, Intel Xeon).", "r²SCAN optical spectrum in VASP, 4 runs (101 to 103 atoms): 679 to 1,697 s each on 16 vCPUs (AMD EPYC, Intel Xeon)."]}